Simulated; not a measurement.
{"formula": "Ba3Te4O11", "space_group": "P-1", "property": "large polarons", "method": {"name": "r²SCAN, by Fröhlich's model and Feynman's solution of it, from the band masses, the Born charges and the vibrations at Γ", "program": "dft", "known_error": "In our tests on six simple semiconductors and halides, the electrons' coupling lay within 20% of the value that follows from measurements in five (listed by Devreese, arXiv:cond-mat/0004497) and was half of it in CuCl (whose measured phonon we took from memory), and holes, edges of d or f bands and compounds of Pb, Bi or Po weren't tested."}, "notes": ["Spin–orbit coupling is left out. Where an edge is made of the levels of Te, other than s levels, it can change that carrier's mass severalfold, and the other values change with the mass.", "Masses are in electron masses, at the polar phonons' energy from each band edge, and α is the Fröhlich coupling. The model leaves out short-range forces, which can trap a carrier whatever its α.", "Here k is in the reciprocal vectors of the cell that is given.", "The remaining notes are on the crystal's structure and ground state.", "The gap in r²SCAN is typically 20 to 30% too narrow, by our tests."], "structure": {"cell": {"a": 7.948, "b": 9.518, "c": 10.079, "alpha": 97.93, "beta": 110.9, "gamma": 103.06}, "sites": [["Ba", "2i", 0.1416, 0.4089, 0.1767], ["Ba", "2i", 0.2839, 0.5432, 0.6269], ["Ba", "2i", 0.3097, 0.015, 0.1131], ["Te", "2i", 0.0497, 0.7596, 0.2829], ["Te", "2i", 0.0776, 0.8773, 0.7029], ["Te", "2i", 0.4391, 0.1935, 0.5387], ["Te", "2i", 0.4716, 0.3078, 0.943], ["O", "2i", 0.0039, 0.0573, 0.1535], ["O", "2i", 0.0581, 0.6771, 0.1082], ["O", "2i", 0.0657, 0.602, 0.3721], ["O", "2i", 0.1474, 0.2787, 0.4129], ["O", "2i", 0.2097, 0.7601, 0.8051], ["O", "2i", 0.264, 0.3518, 0.8104], ["O", "2i", 0.334, 0.8658, 0.3606], ["O", "2i", 0.4, 0.3156, 0.1], ["O", "2i", 0.405, 0.1023, 0.8787], ["O", "2i", 0.4612, 0.6075, 0.3608], ["O", "2i", 0.4817, 0.2069, 0.372]], "relaxed_in": "r²SCAN", "starting_structure": "a measured one from the Crystallography Open Database"}, "values": {"electron_frohlich_coupling": 6.39, "electron_polaron_binding_meV": null, "electron_polaron_mass_m_e": null, "hole_frohlich_coupling": null, "hole_polaron_binding_meV": null, "hole_polaron_mass_m_e": null, "mean_longitudinal_polar_phonon_meV": 33}, "ground_state": {"method": "r²SCAN", "program": "dft", "energy_above_hull_meV_per_atom": 0, "magnetic_order": "none"}, "notes_on_the_results": {"notes": ["ε∞ is 3.65 and ε₀ is 16.8, and 1/ε∞ − 1/ε₀, as a mean over directions, is 0.210. The longitudinal polar modes that screen most lie between 11 and 95 meV. One mean stands for them only roughly.", "Electrons, at a point near k = (0, 0.33, −0.25): the conductivity mass is 1.7, and α uses ⟨√m⟩² = 1.9. Summed over the polar modes, α is 6.39, and with a mean phonon of 33 meV the length √(ħ/2mω) is 7.7 Å. The polaron is bound by 240 meV, and its mass is 25. With the band's anisotropy, the coupling is taken to add to the polaron's mass as α = 7.03 would in a round band. By direction and band, the masses run from about 1.2 to 6.3 or more, so one mass stands for them only roughly. The polaron's binding and mass count as no value, since so strongly coupled a carrier may well trap itself and hop, which a large polaron's model doesn't describe.", "Holes, at a point near k = (0.2, −0.42, 0.4): the conductivity mass is 4.8, and α uses ⟨√m⟩² = 6.0. Summed over the polar modes, α is 11.25, and with a mean phonon of 33 meV the length √(ħ/2mω) is 4.3 Å. The polaron is bound by 545 meV, and its mass is 1300. By direction and band, the masses run from about 3.6 to 16 or more, so one mass stands for them only roughly. The polaron's binding and mass are unsure, since so strongly coupled a carrier may well trap itself and hop, which a large polaron's model doesn't describe. None of these numbers for the holes counts as a value, since in r²SCAN another valley at a point near k = (0.33, 0.17, −0.17), or a flat stretch of the band, lies within 0.05 eV of their edge, and the model leaves that out."]}, "run_times": {"this_property": ["r²SCAN DFPT Γ-point phonons, permittivity and Born charges with their ground state (36 atoms, 18 k-points, further k-points of its own for the field's response): 2.0 min on 16 vCPUs (AMD EPYC).", "r²SCAN single point with band energies, 6 runs (36 atoms, 18 k-points): from 10 s (bands at 1 k-point) to 2.1 min (bands at 393 k-points) on 16 vCPUs (AMD EPYC), summing to 4.9 min.", "Together these used 1.8 vCPU-hours."]}}